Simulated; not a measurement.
{"formula": "YRuRhB2", "space_group": "I-4m2", "property": "optical response and colour of a metal", "method": {"name": "r²SCAN", "program": "dft", "known_error": "In our tests on 21 metals, its reflectance near 633 nm missed the measured one by 4 percentage points in the median, but by 19 to 28 in copper, TiN and AuAl₂, and in an earlier test by 38 in VN."}, "notes": ["The spectrum is that of independent particles, without local fields or spin–orbit coupling. The free electrons' damping isn't calculated, but taken as 0.1 eV. The transitions between bands are smeared by 0.1 eV, and their lifetimes, which would smooth peaks and dips, are left out.", "A reflectance is a flat surface's at normal incidence, and the colour is that of its mirror reflection in daylight. They and ε are means over polarisations. The film is free-standing and has that mean ε, and the sunlight is AM1.5G. The sphere is far smaller than the wavelength, and a value for a range is a mean over photon energy.", "The lowest plasmon is taken as the first energy at which ε₁ rises through zero with an ε₂ under 2, or under 5 if that zero is sharp. The strongest peak of energy loss can lie far higher. Over 8 eV ε₁ often grazes zero, so the plasmon can be many eV wide, and another zero could have counted. Its energy hasn't been tested against measurement."], "values": {"unscreened_plasma_energy_of_free_electrons_eV": 2.62, "least_unscreened_plasma_energy_over_polarisations_eV": 1.87, "polarisation_of_plasmon_and_onset": "across c", "lowest_plasmon_eV": 14.34, "interband_onset_eV": null, "reflectance_percent": {"450 nm": 41, "550 nm": 42, "633 nm": 42, "650 nm": 42}, "permittivity_at_633_nm": {"ε1": 4.3, "ε2": 13}, "interband_ε2": {"0.5 eV": 105, "0.75 eV": 44, "1 eV": 22, "1.25 eV": 14, "1.5 eV": 17, "2 eV": 13, "3 eV": 12, "5 eV": 8.4}, "colour_CIELAB": {"L*": 71, "a*": -1, "b*": 1, "C*": 1}, "sunlight_absorbed_by_an_opaque_piece_percent": 51, "daylight_through_a_10_nm_film_percent": 33, "width_of_hyperbolic_range_eV": 0.0, "absorption_of_a_small_sphere_in_water_um2_per_um3": {"400 to 700 nm": 16, "700 to 1350 nm": 8.1}, "mean_interband_ε2_from_800_to_2500_nm": 34}, "structure": {"cell": {"a": 3.886, "c": 9.383}, "sites": [["Y", "2a", 0, 0, 0], ["Ru", "2c", 0, 0.5, 0.25], ["Rh", "2d", 0, 0.5, 0.75], ["B", "4e", 0, 0, 0.3393]], "relaxed_in": "r²SCAN", "starting_structure": "a calculated one from the Alexandria database"}, "ground_state": {"method": "r²SCAN", "program": "dft", "energy_above_hull_meV_per_atom": 39, "magnetic_order": "none"}, "notes_on_the_results": {"notes": ["The free electrons' plasma energy is 2.62 eV (2.9 across c and 1.9 along c). The plasmon is given for light polarised across c, where the crystal conducts best. That polarisation's ε₁ first rises through zero at 0.25 eV, but with an ε₂ of 86 that is too damped to count as a plasmon. The lowest zero that is sharp, or has little loss, is the plasmon at 14.34 eV.", "Up to 8 eV, the mean ε₂ of the transitions between bands has local peaks of 107 at 0.5 eV and 10 at 4.4 eV. For light polarised across c, the ε₂ of the transitions between bands is already over 1 at 0.3 eV, the lowest energy that is looked at, so no onset is given. A clear window, in which it stays under 1 just above the plasmon, is looked for only where the plasmon lies under 5 eV.", "At 633 nm, depending on the polarisation, it reflects 44% across c and 38% along c, a contrast of 6 points.", "Between 0.5 and 5 eV, a small sphere of it in water absorbs with its most prominent peak at 3.60 eV, where its cross-section for each volume is 32 μm² per μm³ and ε is 1.2 + 8.4i for the polarisation that absorbs most. By 5 eV that cross-section has risen further, to 43. The sphere's plasmon needs ε₁ near −3.5 and a small ε₂.", "From 7.52 eV to 7.98 eV, ε₁ is negative for one polarisation and positive for another, and that is the widest of several such stretches. But to count as hyperbolic it has to be larger in size than ε₂ in both, and no such range is 0.05 eV wide. Within that stretch it comes nearest at 7.72 eV, where ε is −0.94 + 6.8i across c and 0.57 + 5.7i along c."]}, "run_times": {"this_property": ["r²SCAN single point with independent-particle optics (5 atoms, 864 k-points, 64 bands, k·p interpolation between the k-points): 49 s on 4 vCPUs (AMD EPYC)."]}}